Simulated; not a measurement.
{"material": "amorphous W₆₃Mo₃₇", "nominal_atomic_percent": {"Mo": 37.0, "W": 63.0}, "how_its_cells_were_made": "The learned potential PET-MAD-S 1.6 cooled 6 melts of about 100 atoms (starting temperature 2800 to 3100 K) at 22 to 200 K/ps, with its pressure corrected to DFT's, to 45% of their starting temperature, and then to 300 K in a few ps. VASP, in r²SCAN at one k-point, without spin, then relaxed each glass's atoms and volume at 0 K. So fast a quench leaves more disorder than a real glass has, and the composition may really crystallise or unmix.", "cell": "Number 3 of 3. One cell's values scatter about the glass's.", "atoms_in_the_cell": {"Mo": 37, "W": 63}, "structure": {"method": "A learned potential's quench, relaxed in r²SCAN by VASP.", "cubic_cell_side_angstrom": 11.781, "positions_angstrom": {"Mo": [[1.56, 5.97, 5.53], [1.86, 2.67, 5.56], [9.96, 9.74, 1.35], [10.84, 10.4, 6.1], [10.67, 6.47, 8.91], [6.95, 6.61, 2.59], [7.5, 3.19, 10.15], [3.34, 1.21, 0.8], [8.8, 3.25, 5.36], [4.84, 3.69, 0.07], [10.5, 2.2, 9.79], [2.09, 0.5, 3.26], [0.28, 6.44, 11.47], [2.27, 4.27, 0.78], [1.35, 8.85, 5.93], [3.11, 11.39, 10.69], [10.22, 3.59, 2.94], [8.1, 8.76, 3.18], [7.21, 8.43, 0.8], [4.08, 4.1, 5.36], [3.54, 10.04, 4.37], [5.31, 1.53, 10.05], [5.25, 4.89, 9.56], [8.33, 1.45, 3.33], [11.18, 4.24, 5.18], [4.44, 2.8, 7.55], [9.64, 4.73, 10.79], [1.54, 11.62, 6.12], [7.28, 5.35, 0.07], [2.06, 7.97, 3.63], [2.55, 4.95, 3.37], [6.18, 2.29, 4.61], [8.29, 1.69, 8.02], [10.22, 0.13, 11.34], [8.71, 8.93, 5.66], [5.24, 4.37, 2.56], [4.71, 10.05, 6.72]], "W": [[6.57, 10.86, 4.74], [2.97, 5.93, 10.68], [6.02, 0.73, 7.13], [7.97, 11.4, 1.37], [10.93, 8.21, 3.89], [7.84, 5.84, 9.07], [6.43, 7.63, 10.22], [6.67, 5.04, 4.79], [2.92, 4.87, 7.93], [4.28, 8.73, 11.38], [3.39, 0.44, 8.08], [1.47, 7.0, 8.44], [10.94, 7.22, 6.36], [10.87, 0.88, 2.0], [9.67, 6.49, 1.65], [8.21, 9.94, 10.62], [6.56, 8.16, 7.63], [4.01, 0.8, 5.3], [5.48, 10.44, 9.38], [0.06, 9.21, 8.25], [0.51, 10.37, 3.49], [5.03, 6.38, 0.74], [11.03, 1.64, 7.06], [0.96, 2.92, 2.79], [9.97, 11.32, 8.64], [11.23, 1.24, 4.52], [0.37, 8.41, 1.38], [9.62, 4.05, 8.0], [5.55, 5.88, 7.04], [8.5, 6.11, 6.59], [5.23, 9.04, 2.45], [1.46, 2.24, 8.35], [1.74, 8.84, 10.78], [4.41, 6.69, 3.93], [0.96, 1.75, 11.34], [2.64, 7.13, 1.3], [9.53, 10.86, 3.72], [11.32, 3.75, 0.61], [10.95, 9.3, 10.64], [8.92, 2.43, 0.64], [0.21, 5.8, 2.58], [7.77, 3.98, 2.59], [0.34, 4.48, 7.44], [8.78, 0.39, 5.87], [0.68, 11.57, 9.44], [6.38, 1.85, 1.13], [9.21, 6.14, 4.15], [9.15, 7.42, 11.03], [6.87, 3.68, 7.35], [7.74, 0.63, 10.48], [3.13, 2.92, 10.13], [5.48, 11.08, 0.21], [7.58, 10.59, 7.79], [6.31, 7.96, 5.09], [0.71, 4.4, 10.01], [9.19, 8.52, 8.35], [0.79, 11.04, 0.62], [5.06, 0.06, 2.76], [2.93, 10.05, 1.59], [4.12, 7.56, 8.91], [2.72, 9.72, 8.43], [3.56, 7.53, 6.32], [3.71, 2.46, 3.02]]}}, "density": {"method": "The volume that VASP's r²SCAN gave after the learned potential's quench.", "known_error": "Against 31 measured amorphous metals it was 3% high on average, and its root-mean-square error in a change was 9%.", "g_per_cm3": 15.4}, "resistivity": {"method": "Calculated by the Kubo–Greenwood formula, in r²SCAN without spin, by our plane-wave PAW DFT code, at 500 eV on a shifted 3×3×3 mesh. The formula's delta function is broadened to a half-width of 0.1 eV at 1/e of its height. The conductivity is averaged over the axes. The structure is VASP's relaxed one, with no thermal motion, so the temperature enters only by the Fermi function. Spin–orbit coupling, localisation beyond the cell, and a real sample's impurities, voids and surfaces are left out.", "known_error": "It narrowly missed our bar on 93 measured amorphous metals with under 40% of Mn, Fe and Co. It was about 10% low on average, and the root-mean-square error of the logarithm was 26% (32% among films), against 53% for one constant. By a split made afterwards, the 71 that are based on transition metals give 21% against 28%, with 83% of clearly different pairs in the right order, where our bar is 85%. All ten that measure over 300 µΩ cm came out at 0.4 to 0.7 of that. Only one of the 93 held nitrogen, and none was a boride or phosphide of an early transition metal.", "at_300_k_microohm_cm": 122.0, "at_other_broadenings_microohm_cm": {"0.05 eV": 125.0, "0.2 eV": 119.0, "0.4 eV": 115.0}, "notes_on_the_results": {"cautions": ["Among the checked alloys that were calculated at 100 to 200 µΩ cm, one constant did as well as this method (22%), so a small difference from another such alloy may not be real."]}}, "density_of_states": {"method": "Our sums over the same levels, in r²SCAN without spin, by our plane-wave PAW DFT code, each broadened by exp(−x²/s²) with s = 0.15 eV, and counting both spins.", "known_error": "It wasn't checked against measurements. A measured Sommerfeld coefficient is larger than the bare one, by the electrons' coupling to vibrations and spins.", "at_the_fermi_level_per_ev_and_atom": 0.73}, "run_times": ["r²SCAN ground state and Kubo–Greenwood sums in our DFT code (100 atoms): 329 s on 16 vCPUs (AMD EPYC)."]}